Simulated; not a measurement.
{"formula": "Zr6NiGa2", "space_group": "P-62m", "property": "a calculation that gave no result", "of": {"calculation": "the spins' linear response", "settings": {"transition": "Curie", "functional": "r2SCAN"}}, "method": {"name": "the spins' linear response, for the crystal as relaxed in r²SCAN", "program": "dft"}, "caution": "The crystal's structure or ground state is in some doubt; see the notes after the results.", "structure": {"cell": {"a": 7.804, "c": 3.401}, "sites": [["Zr", "3f", 0.4053, 0, 0], ["Zr", "3g", 0.7474, 0, 0.5], ["Ni", "1a", 0, 0, 0], ["Ga", "2d", "1/3", "2/3", 0.5]], "relaxed_in": "r²SCAN", "starting_structure": "a calculated one from the Materials Project"}, "ground_state": {"method": "r²SCAN", "program": "dft", "energy_above_hull_meV_per_atom": 11, "magnetic_order": "ferromagnetic", "kind_of_order_is_decided_in_this_method": false}, "notes_on_the_results": {"notes": ["The calculation in r²SCAN gave no ordering temperature. In this calculation the moments die, so there is nothing to couple.", "The remaining notes are on the crystal's structure and ground state.", "The magnetic order is undecided, since the lowest states are too close to rank with confidence. DFT often gives a metal weak moments that the real one lacks, so this one's may not be real."]}, "run_times": {"this_calculation": ["r²SCAN single point (9 atoms, 128 k-points, spin-polarised, light settings): 38 s on 4 vCPUs (AMD EPYC)."]}}